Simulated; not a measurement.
{"formula": "La2SbSe5", "space_group": "Pbam", "property": "orbital make-up of the electronic states", "method": {"name": "r²SCAN+rVV10, with Löwdin's projections of the states", "program": "our DFT code", "known_error": "In our tests on 61 crystals, our DFT code and VASP agreed within 0.05 eV on a centre and 1 point on a share nine times in ten, but another choice of orbitals often changes a share by 10 to 60% of itself, and typically moves a centre by 0.1 eV, or by 0.3 for an early metal's d and 0.7 for a metal's p."}, "notes": ["Our DFT code projects the states on free atoms' orbitals, made orthogonal by Löwdin's method, and our own script averages over energy, so counts and shares are approximate.", "A shell's centre is the mean energy of the middle 80% of its filled states, over all its element's atoms, and its marks are the means around their 10% and 90% points. Its count includes its share of the bonds, so a formally empty shell has one too.", "Energies are from the Fermi level, and states are counted down to −12 eV, or −17 for La 5d, Sb 5s, Sb 5p and Se 4p. A shell may have gaps between its marks, so its centre is a mean and needn't be a level. Weight in a distant band can pull a mark far out, and the centre too.", "Densities of states are of both spins, and are converged to about 5%, except beside narrow peaks and in dips. Those at the Fermi level are averaged over about 0.1 eV, so beside a steep edge they take in its tail.", "The rest of the states lies in shells that aren't named, such as most elements' outer s, or in no orbital, as between the atoms. Most metals' empty p shells aren't projected on, so their neighbours' counts and shares take in part of that weight.", "The d shell of La is wide enough to take in part of the neighbours' states, so its weight in the filled states and at the Fermi level can be too high.", "The f shell of La is empty in the free atom, so its count is mixed in from other states, and its weight in the filled states and at the Fermi level depends much on the projection.", "These states are calculated without spin–orbit coupling, which would split Sb 5p and Se 4p."], "structure": {"cell": {"a": 8.068, "b": 11.865, "c": 4.3}, "sites": [["La", "4g", 0.0742, 0.3302, 0], ["Sb", "2b", 0, 0, 0.5], ["Se", "2d", 0, 0.5, 0.5], ["Se", "4g", 0.1971, 0.0666, 0], ["Se", "4h", 0.149, 0.7905, 0.5]], "relaxed_in": "r²SCAN+rVV10", "starting_structure": "a calculated one from the Alexandria database"}, "values": {"filled_shells": {"La 5d": {"electrons_per_atom": 1.8, "centre_eV": null, "lower_mark_eV": null, "upper_mark_eV": -1.6}, "La 4f": {"electrons_per_atom": 0.2, "centre_eV": -1.84, "lower_mark_eV": -3.4, "upper_mark_eV": -0.5}, "Sb 5s": {"electrons_per_atom": 1.8, "centre_eV": -8.89, "lower_mark_eV": -13.8, "upper_mark_eV": -1.4}, "Sb 5p": {"electrons_per_atom": 2.5, "centre_eV": null, "lower_mark_eV": null, "upper_mark_eV": -1.9}, "Se 4p": {"electrons_per_atom": 4.5, "centre_eV": -2.73, "lower_mark_eV": -4.8, "upper_mark_eV": -0.9}}, "states_at_the_fermi_level_per_eV_per_atom": 0.27, "mean_states_per_eV_per_atom_in_ranges_from_the_fermi_level": {"−1.5 to 0 eV": 0.42, "−0.3 to 0 eV": 0.44, "0 to 0.3 eV": 0.17, "0 to 1.5 eV": 0.12}, "shares_at_the_fermi_level_percent": {"Se 4p": 75, "Sb 5s": 11, "La 5d": 4, "La 4f": 4, "Sb 5p": 2, "the rest": 3}, "states_at_the_fermi_level_per_eV_per_atom_of_its_element": {"La 5d": 0.047, "La 4f": 0.044, "Sb 5s": 0.24, "Sb 5p": 0.043, "Se 4p": 0.33}}, "ground_state": {"method": "r²SCAN+rVV10", "program": "our DFT code", "energy_above_hull_meV_per_atom": 8, "magnetic_order": "none"}, "notes_on_the_results": {"notes": ["Part of La 5d lies far down, among the s bands, which pull its lower mark down to −11.8 eV, and can pull its centre too, which comes out at −3.76 eV, so neither is given as a value.", "Part of Sb 5p lies far down, among the s bands, which pull its lower mark down to −12.2 eV, and can pull its centre too, which comes out at −4.91 eV, so neither is given as a value.", "Within 1.5 eV of the Fermi level the density of states, per eV and atom and averaged over about 0.1 eV, is highest (0.63) at −1.30 eV. Within 1.5 eV of the Fermi level it is lowest (0.041) at +1.00 eV."]}, "run_times": {"this_property": ["Our DFT code, r²SCAN+rVV10 single point with density of states (16 atoms, 120 k-points, 720-point k-mesh for the density of states): 50 s on 16 vCPUs (AMD EPYC)."]}}